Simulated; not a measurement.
{"subject": "Segregation of Sn in place of Si to the (211) twin boundary of WSi2 (C11b)", "series": ["Guests in place of Si at the (211) twin boundary of WSi2 (C11b), in which the guest changes", "Sn in place of Si at the grain boundaries of WSi2 (C11b), in which the boundary changes"], "method": "Plane-wave PAW r²SCAN, at a cutoff of 330 eV, with no spin–orbit coupling, zero-point energy or entropy. The periodic cell has 162 sites and one guest for every 0.85 nm² of the boundary, 8.4 Å from its images. Its size is fixed, and its second boundary, whose atoms are held, is 12.9 Å away. The learned potential PET-MAD proposed forms at the boundary from 47 starts. r²SCAN relaxed 6 of those forms, mostly the likeliest to be lowest. The perfect crystal, in a cell of 81 sites, was searched likewise. Throughout, the perfect crystal included, the guest replaces one Si atom. It may prefer another sort of site, which isn't compared here. A guest beside a vacancy wasn't tried, and a large one may lie lower there. Relaxations ran to 0.015 eV/Å, looser than the program's default, on 4 k-points with a Gaussian smearing of 0.25 eV. Each energy is a single point on 27 k-points, at a smearing of 0.15 eV, with a search for lower electronic states, extrapolated to no smearing. In those the program solves a few k-points and interpolates to the rest, which isn't its default, and the search's trials take a coarser mesh. The other cells' meshes are about as dense. The other methods are such single points on r²SCAN's lowest structures, scaled to their own volume of WSi2: PBEsol (330 eV, lengths × 0.9988) and RPBE (330 eV, lengths × 1.011). Neighbours are an element's atoms up to 1.25 times as far as its nearest. A segregation energy is a form's energy less that of the guest's lowest form in the perfect crystal, so a negative one means that the boundary binds it. The perfect crystal's lowest form was also relaxed in r²SCAN in a cell of 432 sites. That changes its lowest energy by -0.02 eV in r²SCAN, -0.01 eV in PBEsol and -0.01 eV in RPBE, and the segregation energies count from there. Whether the guest would dissolve or precipitate isn't tested.", "known_errors": "In our tests on 6 cases in conducting compounds, twice the area moved the lowest segregation energy by 0.03 eV on average (3% of the mean size, and at most 0.05 eV), and the change in the work of separation by 0.02 eV on average (2% of the mean size, and at most 0.03 eV). Harder searches on other potentials found a form over 0.05 eV lower, in the bulk or at the boundary, in 1 of 20 random cases, and on the faces in 1 of 20. The wider cells were of NiAl, RuAl and TiN, the searches were in those, ZrN and TaN, and neither had a silicide or an antisite. In MoSi2 and WSi2 a defect's energy can converge slowly with the cell's size. So a weak binding's sign may differ at a lower coverage. ", "lab_check": "Too few measurements could be compared to pass or fail our segregation energies in conducting compounds. Against the only one, a loosely measured free energy in NiAl, r²SCAN bound the guest too strongly, by 438% of the measured size.", "clean_boundary": {"method": "r²SCAN", "crystal": "C11b", "disorientation_deg": 42.16, "energy_J_m2": 1.596, "excess_volume_A": 0.22, "work_of_separation_J_m2": 3.33, "roomiest_hole_radius_A": 2.23, "roomiest_hole_radius_in_the_bulk_A": 1.74, "repeat_in_coincidence_cells": 1, "found_by": "A search of 1,173 trials on interatomic potentials, ranked by the learned PET-MAD, varied the grains' slide, the boundary's number of atoms and its repeat, at the crystal's composition. r²SCAN relaxed the lowest candidates, and this is the lowest of those that ended soundly, or the simplest that ties with it."}, "in_the_perfect_crystal": [{"form": "in place of Si", "r²SCAN": {"site_without_the_guest": {"neighbours": "9 Si at a mean 2.88 Å and 5 W at a mean 2.61 Å", "Voronoi_volume_A3": 13.4}, "guest_to_neighbours_A": {"W": [2.65, 2.71, 2.71, 2.71, 2.71], "Si": [2.67, 2.69, 2.69, 2.69, 2.69, 3.21, 3.21, 3.21, 3.21]}, "guest_Voronoi_volume_A3": 14.5, "largest_move_of_the_host_A": 0.08, "guest_Bader_charge_e": 0.25}}], "at_the_boundary": [{"form": "in place of Si, on the plane (the roomiest site)", "such_places_per_nm2": 3.51, "r²SCAN": {"site_without_the_guest": {"neighbours": "7 Si at a mean 2.82 Å and 6 W at a mean 2.87 Å", "Voronoi_volume_A3": 15.3}, "guest_to_neighbours_A": {"Si": [2.63, 2.77, 2.77, 2.78, 2.78, 3.17, 3.17], "W": [2.76, 2.76, 2.77, 2.78, 3.23, 3.23]}, "guest_Voronoi_volume_A3": 16.4, "largest_move_of_the_host_A": 0.13, "guest_Bader_charge_e": 0.33, "segregation_energy_eV": -1.15}}, {"form": "in place of Si, 2.5 Å from the plane", "such_places_per_nm2": 7.02, "r²SCAN": {"site_without_the_guest": {"neighbours": "8 Si at a mean 2.84 Å and 5 W at a mean 2.64 Å", "Voronoi_volume_A3": 13.9}, "guest_to_neighbours_A": {"W": [2.65, 2.69, 2.75, 2.77, 2.79], "Si": [2.65, 2.68, 2.7, 2.77, 2.78, 3.05, 3.17, 3.25, 3.29]}, "guest_Voronoi_volume_A3": 15.1, "largest_move_of_the_host_A": 0.1, "guest_Bader_charge_e": 0.26, "segregation_energy_eV": -0.32}}, {"form": "in place of Si, 1.2 Å from the plane", "such_places_per_nm2": 7.02, "r²SCAN": {"site_without_the_guest": {"neighbours": "5 Si at a mean 2.59 Å and 4 W at a mean 2.59 Å", "Voronoi_volume_A3": 13.9}, "guest_to_neighbours_A": {"Si": [2.51, 2.66, 2.69, 2.78, 2.79, 3.13], "W": [2.66, 2.67, 2.7, 2.76]}, "guest_Voronoi_volume_A3": 15.5, "largest_move_of_the_host_A": 0.17, "guest_Bader_charge_e": 0.19, "segregation_energy_eV": -0.19}}, {"form": "in place of Si, 2.0 Å from the plane", "such_places_per_nm2": 7.02, "r²SCAN": {"site_without_the_guest": {"neighbours": "5 Si at a mean 2.57 Å and 5 W at a mean 2.61 Å", "Voronoi_volume_A3": 13.4}, "guest_to_neighbours_A": {"Si": [2.52, 2.66, 2.69, 2.71, 2.73], "W": [2.68, 2.68, 2.72, 2.73, 2.75]}, "guest_Voronoi_volume_A3": 14.9, "largest_move_of_the_host_A": 0.16, "guest_Bader_charge_e": 0.17, "segregation_energy_eV": 0.15}}, {"form": "in place of Si, 3.4 Å from the plane", "such_places_per_nm2": 7.02, "r²SCAN": {"site_without_the_guest": {"neighbours": "5 Si at a mean 2.58 Å and 5 W at a mean 2.60 Å", "Voronoi_volume_A3": 13.2}, "guest_to_neighbours_A": {"Si": [2.62, 2.66, 2.66, 2.67, 2.71, 3.2, 3.22, 3.25], "W": [2.65, 2.68, 2.69, 2.7, 2.71]}, "guest_Voronoi_volume_A3": 14.4, "largest_move_of_the_host_A": 0.14, "guest_Bader_charge_e": 0.23, "segregation_energy_eV": 0.22}}, {"form": "in place of Si, on the plane (the tightest site)", "such_places_per_nm2": 3.51, "r²SCAN": {"site_without_the_guest": {"neighbours": "5 Si at a mean 2.59 Å and 4 W at a mean 2.48 Å", "Voronoi_volume_A3": 13.2}, "guest_to_neighbours_A": {"Si": [2.53, 2.53, 2.67, 2.84, 2.84], "W": [2.59, 2.61, 2.62, 2.62]}, "guest_Voronoi_volume_A3": 15.0, "largest_move_of_the_host_A": 0.14, "guest_Bader_charge_e": 0.12, "segregation_energy_eV": 0.79}}], "lowest_form": {"segregation_energy_eV": {"r²SCAN": -1.15, "PBEsol": -1.11, "RPBE": -1.12}, "agreement": "The methods agree on the sign. In r²SCAN, PBEsol and RPBE the boundary binds the guest. They span 0.04 eV, or 3% of the largest."}, "cohesion": {"method": "The cell is parted at the weakest cut that was found for the clean boundary (others may be as weak) by 13 Å of vacuum, with a dipole correction, and relaxed. The change in the work of separation is the guest's energy on the faces less that in its lowest form at the boundary (Rice and Wang's measure), so a positive one strengthens it and a negative one embrittles it. This is ideal brittle parting, with no plasticity, and it matters only as far as the guest gathers there. r²SCAN relaxed 3 of the potential's forms on the faces.", "lab_check": "Too few measurements could be compared to pass or fail our changes to cohesion in conducting compounds. r²SCAN had the right sign for 0 of 2 guests that mechanical tests find to strengthen NiAl's boundaries, or for 2 of 2 with the guest left where the cut finds it. No other compound was checked.", "with_the_guest_in_its_lowest_form_on_or_just_under_either_face": {"form": "in place of Si, 0.5 Å beyond the outermost plane of a face that ends in Si", "r²SCAN": {"site_without_the_guest": {"neighbours": "2 Si at a mean 2.52 Å and 3 W at a mean 2.58 Å"}, "guest_off_that_site_A": 0.51, "guest_to_neighbours_A": {"Si": [2.77, 2.96], "W": [2.78, 2.78, 3.01]}, "largest_move_of_the_host_A": 0.06, "guest_Bader_charge_e": 0.03, "change_in_work_function_eV": -0.06, "segregation_energy_eV": -2.42}, "change_in_work_of_separation_eV_per_guest": {"r²SCAN": -1.27, "PBEsol": -1.21, "RPBE": -1.27}, "at_this_coverage": {"r²SCAN": {"J_m2": -0.24, "percent_of_the_clean_work": -7.1}}, "agreement": "The methods agree on the sign. In r²SCAN, PBEsol and RPBE it lowers the work of separation of the boundary. They span 0.06 eV, or 5% of the largest."}, "with_the_guest_left_where_that_cut_finds_it": {"form": "in place of Si, 0.4 Å beyond the outermost plane of a face that ends in Si", "r²SCAN": {"site_without_the_guest": {"neighbours": "4 Si at a mean 2.55 Å and 4 W at a mean 2.62 Å"}, "guest_off_that_site_A": 1.35, "guest_to_neighbours_A": {"Si": [2.72, 2.89, 2.92], "W": [2.96, 2.97, 3.07]}, "largest_move_of_the_host_A": 0.14, "guest_Bader_charge_e": 0.2, "change_in_work_function_eV": 0.09, "segregation_energy_eV": -1.65}, "change_in_work_of_separation_eV_per_guest": {"r²SCAN": -0.5, "PBEsol": -0.45, "RPBE": -0.6}, "at_this_coverage": {"r²SCAN": {"J_m2": -0.09, "percent_of_the_clean_work": -2.8}}, "agreement": "The methods agree on the sign. In r²SCAN, PBEsol and RPBE it lowers the work of this parting, which isn't the easiest. They span 0.15 eV, or 25% of the largest."}}, "structure": {"about": "The lowest form at the boundary, relaxed in r²SCAN, in Å, from the guest outwards. The boundary is normal to z.", "cell": [[9.336, 3.967, 0.0], [-2.873, 7.935, 0.0], [0.0, 0.0, 25.862]], "atoms": "Sn 0.00 0.00 0.00; Si 2.29 -1.29 0.00; W -1.96 1.07 -1.62; W -1.96 1.07 1.62; Si -1.92 -1.56 -1.23; Si -1.92 -1.56 1.23; W 2.46 1.27 0.00; W 0.21 -2.77 0.00; Si 0.29 2.49 1.21; Si 0.29 2.49 -1.21; Si 0.96 -1.75 2.46; Si 0.96 -1.75 -2.46; W 1.00 0.83 2.96; W 1.00 0.83 -2.96; Si -1.15 -0.57 -3.43; Si -1.15 -0.57 3.43; Si 3.14 -0.31 2.01; Si 3.14 -0.31 -2.01; Si -2.84 2.71 0.00; W -1.15 -3.15 2.98; W -1.15 -3.15 -2.98; Si -1.18 1.96 3.88; Si -1.17 1.96 -3.88; Si 2.12 3.98 0.00; Si -2.20 -3.96 0.00; Si 3.11 2.23 2.45; Si 3.11 2.23 -2.45; Si -4.06 -0.31 -2.02; Si -4.06 -0.31 2.02; Si -1.90 3.65 -2.00; W 3.14 -2.92 1.59; Si -1.90 3.65 2.00; W 3.14 -2.92 -1.59; Si 1.01 3.39 3.44; Si 1.02 3.39 -3.44; W -4.84 1.25 0.00; Si 4.38 2.73 0.00; Si 1.71 -0.85 4.85; Si 1.71 -0.85 -4.85; W -4.05 -2.92 -1.58; W -4.05 -2.92 1.58; Si -4.08 2.23 -2.47; Si -4.08 2.23 2.47; Si -3.32 -2.01 -3.88; Si -3.32 -2.01 3.88; W -3.32 0.56 4.37; W -3.32 0.56 -4.37; Si 5.33 -1.53 1.22; Si 5.33 -1.53 -1.22; Si -0.45 -2.27 5.28; Si -0.45 -2.27 -5.28; W 1.71 -3.40 4.36; W 1.71 -3.40 -4.36; Si 1.70 1.69 5.28; Si 1.70 1.69 -5.28; W -0.45 0.30 5.77; W -0.45 0.30 -5.78; Si 3.86 -2.01 3.88; Si 3.86 -2.01 -3.88; W 3.86 0.57 4.35; W 3.86 0.57 -4.35; W 3.16 4.79 2.98; W 3.16 4.79 -2.98; Si -3.30 -4.54 -3.44; Si -3.30 -4.55 3.44; Si -3.32 3.12 4.85; Si -3.31 3.12 -4.85; Si -2.60 -1.10 6.24; Si -2.60 -1.10 -6.24; Si -0.44 2.87 6.24; Si -0.44 2.87 -6.24; Si 3.87 3.12 4.85; Si 3.87 3.12 -4.85; W -2.61 -3.67 5.78; W -2.61 -3.67 -5.78; Si -2.61 1.44 6.71; Si -2.60 1.44 -6.71; W 1.70 4.26 5.78; W 1.70 4.26 -5.78; Si 2.42 -2.53 6.70; Si 2.42 -2.53 -6.71; W 2.43 0.04 7.17; W 2.43 0.04 -7.17; Si 0.28 -1.36 7.67; Si 0.28 -1.36 -7.67; Si -5.48 1.69 -5.28; Si -5.48 1.69 5.28; Si 4.58 -1.10 6.24; Si 4.58 -1.10 -6.24; W 0.27 -3.93 7.17; W 0.27 -3.93 -7.17; Si 0.27 1.18 8.10; Si 0.27 1.18 -8.10; Si 4.58 1.44 6.71; Si 4.58 1.44 -6.71; Si 2.43 2.61 7.67; Si 2.43 2.61 -7.67; W -4.75 0.04 7.17; W -4.75 0.04 -7.18; Si -1.89 -2.78 8.10; Si -1.89 -2.78 -8.10; W -1.88 -0.23 8.59; W -1.88 -0.23 -8.59; W 0.27 3.74 8.59; W 0.27 3.74 -8.59; Si -1.88 -5.33 7.67; Si -1.88 -5.33 -7.67; Si -1.88 2.34 9.07; Si -1.88 2.34 -9.07; Si 3.15 -1.63 9.07; Si 3.15 -1.63 -9.07; Si 2.42 5.15 8.10; Si 2.42 5.15 -8.10; Si 0.97 -3.06 9.51; W 0.98 -0.49 9.98; W 0.98 -0.49 -9.98; Si 0.97 -3.06 -9.51; Si 3.12 0.91 9.51; Si 3.12 0.91 -9.51; Si -4.03 -1.63 9.07; Si -4.03 -1.63 -9.07; W 5.30 -0.23 8.59; W 5.30 -0.23 -8.60; Si -4.06 0.91 9.51; Si -4.06 0.91 -9.51; Si -1.13 -1.89 10.49; Si -1.13 -1.89 -10.49; Si 1.03 2.07 10.49; Si 1.02 2.07 -10.49; W -1.18 -4.45 9.98; W -1.18 -4.45 -9.98; Si -1.15 0.65 10.94; Si -1.15 0.65 -10.94; W 3.13 3.48 9.98; W 3.13 3.48 -9.98; W -3.30 -0.72 11.36; W -3.30 -0.72 -11.36; W -1.15 3.25 11.36; W -1.15 3.25 -11.36; Si -3.31 -3.32 10.94; Si -3.31 -3.32 -10.94; Si 1.00 4.62 10.94; Si 1.00 4.62 -10.94; Si 1.69 -2.11 11.72; Si 1.69 -2.11 -11.72; W 3.88 -0.72 11.36; W 3.88 -0.72 -11.36; Si 6.05 -1.89 10.49; Si 6.05 -1.89 -10.49; Si -3.34 1.86 11.72; Si -3.34 1.86 -11.72; Si 3.85 1.86 11.72; Si 3.85 1.86 -11.72; W -0.36 -0.91 12.93; Si -0.19 1.58 12.93; Si 2.04 0.31 12.93; Si -2.34 -2.39 12.93; W 1.79 3.05 12.93; Si -0.11 -3.66 12.93; Si -5.14 0.31 12.93; Si 4.84 -2.39 12.93; W -2.52 -4.88 12.93"}, "run_times": ["relaxations with the learned potential PET-MAD, which propose the guest's sites, 3 runs (81 to 162 atoms): 61 to 283 s each on 16 vCPUs (AMD EPYC, Intel Xeon).", "r²SCAN relaxation, 16 runs (81 to 162 atoms): 41 to 541 s each on 8 vCPUs (AMD EPYC, Intel Xeon).", "r²SCAN single point, with a search for lower electronic states, in the DFT code, 4 runs (81 atoms): 157 to 256 s each on 8 vCPUs (AMD EPYC).", "PBEsol stresses of the perfect crystal, for its lattice, in the DFT code (3 atoms): 22 s on 16 vCPUs (AMD EPYC).", "PBEsol single point, with a search for lower electronic states, in the DFT code, 4 runs (81 atoms): 87 to 260 s each on 8 vCPUs (AMD EPYC, Intel Xeon).", "RPBE stresses of the perfect crystal, for its lattice, in the DFT code (3 atoms): 25 s on 16 vCPUs (AMD EPYC).", "RPBE single point, with a search for lower electronic states, in the DFT code, 4 runs (81 atoms): 105 to 165 s each on 8 vCPUs (AMD EPYC, Intel Xeon).", "r²SCAN single point, with a search for lower electronic states, in the DFT code, 3 runs (162 to 432 atoms): 28 to 51 s each on one H100.", "r²SCAN single point, with a search for lower electronic states, in the DFT code, 8 runs (162 atoms): 272 to 780 s each on 16 vCPUs (AMD EPYC, AMD EPYC 9755, Intel Xeon 6975P-C).", "PBEsol single point, with a search for lower electronic states, in the DFT code (162 atoms): 443 s on 16 vCPUs (Intel Xeon).", "PBEsol single point, with a search for lower electronic states, in the DFT code, 2 runs (162 atoms): 17 to 22 s each on one H200.", "RPBE single point, with a search for lower electronic states, in the DFT code (162 atoms): 159 s on 16 vCPUs (AMD EPYC).", "RPBE single point, with a search for lower electronic states, in the DFT code, 6 runs (162 to 432 atoms): 19 to 31 s each on one H100.", "r²SCAN single point, with a search for lower electronic states, in the DFT code (162 atoms): 35 s on one H200.", "PBEsol single point, with a search for lower electronic states, in the DFT code, 4 runs (162 to 432 atoms): 22 to 33 s each on one H100.", "r²SCAN relaxation (432 atoms): 16 s on one H100."]}